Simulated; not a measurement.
{"formula": "Bi3O4Cl", "space_group": "C2/c", "property": "the gap in a hybrid whose share of exact exchange follows the crystal's screening", "method": {"name": "a dielectric-dependent hybrid, starting from the crystal as relaxed in r²SCAN", "program": "dft", "run_in": "DD-r²SCANH with spin–orbit coupling", "in_general": "DD-r²SCANH is r²SCAN with a share 1/ε∞ of exact exchange at every range. Elements beyond Ni bring spin–orbit coupling, except beside some lanthanides. Zero-point motion, narrowing wide gaps by up to 1 eV, is omitted. Allowing for both, over 39 solids (Riemelmoser et al., 2026, Nat. Commun. 17, 8323) its mean error was 0.1 eV for gaps under 4.5 eV and 0.4 above. HSE06 rivals it only below 2 eV. The DFT code gives the permittivity and the levels, and our own scripts find the band edges among them.", "caveats": ["This hybrid has no fitted number, but its authors chose r²SCAN as its base by agreement with measured band gaps, and this crystal may have been among those compared."]}, "notes": ["The DFT code calculated the crystal as relaxed in r²SCAN, with no atom moved, in the dielectric-dependent hybrid DD-r²SCANH, which here is r²SCAN with 20.1% exact exchange at every range."], "values": {"band_gap_by_DD-r²SCANH_in_eV": 4.03, "excess_of_the_least_direct_gap_over_the_band_gap_by_DD-r²SCANH_in_eV": 0, "electronic_permittivity_by_r²SCAN": 4.97}, "structure": {"cell": {"a": 19.452, "b": 5.692, "c": 5.73, "beta": 105.69}, "sites": [["Bi", "4e", 0, 0.704, 0.25], ["Bi", "8f", 0.1455, 0.2051, 0.4365], ["O", "8f", 0.0648, 0.4312, 0.4829], ["O", "8f", 0.0927, 0.039, 0.1082], ["Cl", "4c", 0.25, 0.25, 0]], "relaxed_in": "r²SCAN", "starting_structure": "a measured one from the Crystallography Open Database"}, "notes_on_the_results": {"notes": ["That share is the inverse of the electronic permittivity, which by perturbation theory in r²SCAN is 4.97, the mean of the principal values 4.87, 4.92 and 5.12.", "Band gap in DD-r²SCANH, with spin–orbit coupling: 4.03 eV, direct, at the zone-boundary point k = (1, 0, 0). Without the coupling the band gap is 4.31 eV, and indirect. The change that the coupling makes was found on a coarser k-mesh. Here k is in the reciprocal axes of the conventional cell."]}, "run_times": {"this_calculation": ["r²SCAN DFPT permittivity and Born charges with their ground state (16 atoms, 36 k-points, further k-points of its own for the field's response): 21 s on 16 vCPUs (AMD EPYC).", "r²SCAN-based global hybrid single point with band energies, 2 runs (16 atoms): 65 s (20 k-points, bands at 5 k-points) and 2.4 min (15 k-points, bands at 6 k-points) on 16 vCPUs (AMD EPYC).", "r²SCAN-based global hybrid+SOC single point with band energies (16 atoms, 15 k-points, bands at 3 k-points): 3.9 min on 16 vCPUs (AMD EPYC).", "Together these used 2.0 vCPU-hours."]}}